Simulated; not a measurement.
{"material": "amorphous SiO₂/largely crystalline HfO₂ with an oxide layer of 75% Li and 25% Na", "family": "dipole layers between amorphous silica and largely crystalline hafnia", "design": {"dopant": "Li", "codopant": "Na", "share": 25}, "added_cations_1e14_per_cm2": {"Li": 5.44, "Na": 1.81}, "method": "Learned potentials made this structure. NEP89 quenched the two films, and PET-MAD relaxed them, and then, with every mass set to 25 u, melted the middle of the stack at 5000 K, held it at 3200 K for 4.5 ps, cooled it to 1400 K in 9 ps and then to 100 K, and relaxed it. r²SCAN at 500 eV (PAW, Γ point, dipole correction) then relaxed it for up to 12 steps, towards 0.12 eV/Å. Atoms tagged 0 stayed where the potentials put them, and those tagged 2 moved as one body. The undoped stacks' and crystalline oxides' values were calculated beforehand in the DFT code, with the same PAW files. A threshold shift is the vacuum step of a blank, which is the same stack with a layer of HfO₂, less this stack's.", "check_against_measurements": "This method missed its check: for six elements, differences between mean shifts were 0.32 V off, where 0.25 was allowed and predicting no change gives 0.44. That supports a large change's direction, and not its size. The other quantities are unchecked. No measured shift was compared for Li. No measured shift was compared for Na.", "limits": "There is no silicon channel, gate metal or fixed charge, and the layer was put at the interface by hand. The potentials have no explicit long-range electrostatics. PET-MAD's energies favour large dipoles more than r²SCAN's do, so it probably exaggerates differences between layers. The slab's free faces can set its gap. The melt's height is fixed by an assumed volume for each oxide, which the added thickness mostly repeats.", "note": "This is one small glass. Its step scatters from glass to glass by 0.6 to 1.2 V, depending on the layer, so only the mean of many is a prediction. A state's shares are as the DFT code divides it among the atoms, and another division would give other shares.", "zero_of_the_shifts": "The blank only adds HfO₂ to HfO₂, which should shift nothing, yet its vacuum step lies 0.26 ± 0.05 V from that of the stack with no layer, for an unknown cause. So the zero of these shifts is unsure by about that much, and those from the blank were mostly more negative than the measured ones.", "threshold_shift_of_all_cells_V": {"mean": -1.028, "standard_error": 0.078, "cells": 127, "mean_from_the_stack_with_no_layer": -0.762}, "r2SCAN": {"vacuum_step_hafnia_less_silica_eV": 1.475, "slab_gap_eV": 3.875, "highest_filled_state_shares": {"Si": 0.0, "O": 0.95, "Hf": 0.05, "Li": 0.0, "Na": 0.0}, "lowest_empty_state_shares": {"Si": 0.26, "O": 0.67, "Hf": 0.02, "Li": 0.03, "Na": 0.02}, "threshold_shift_V": -1.872, "largest_force_left_eV_per_angstrom": 0.054, "dopants": {"Li": {"effective_coordination_number": 3.38, "oxygen_bond_angstrom": 1.963, "share_of_its_oxygens_on_Si": 0.65, "share_of_its_oxygens_on_Hf": 0.65}, "Na": {"effective_coordination_number": 4.32, "oxygen_bond_angstrom": 2.426, "share_of_its_oxygens_on_Si": 0.78, "share_of_its_oxygens_on_Hf": 0.67}}, "Si_O_Si_bridges": 39, "oxygens_on_one_Si": 18, "O_O_bonds": 0}, "structure_from_the_learned_potentials": {"cell_angstrom": [10.5, 10.5, 29.0], "elements": "Si O O Si Si Si Si O O Si Si O Si O O O O O O Si O O Si O O O O Si O Si O Si O O O O O O Si O O O Si O Si O Si Si O Si O Si Si O O Si O O O O O O O Si O Si O O O O O O O O O O Hf O O O O O O Hf Hf O Hf Hf Hf Hf O Hf O O Hf Hf Hf O O O O O O Hf Hf O O O O O O O Hf O O Hf O O O O O Hf O Hf O O O O O O O Hf O Hf O Hf Hf O O O Hf O Hf Hf O Li Li O Na Li Li O Li Li Na O", "tags": "111001111100101010001101100110101000101010111000011100101001101101110101111211211211111112111211211121221121112122111221211122121221121121112211111111111111", "positions_angstrom": [[0.577, 0.096, 13.429], [4.179, 1.742, 13.446], [2.197, 8.963, 10.94], [3.596, 3.694, 6.796], [5.059, 10.08, 8.615], [8.726, 4.407, 14.975], [3.502, 5.934, 11.39], [7.974, 10.468, 11.771], [10.062, 1.074, 14.121], [0.136, 7.982, 14.506], [6.963, 6.134, 8.383], [6.933, 4.547, 8.673], [9.252, 9.84, 11.066], [4.485, 0.013, 5.405], [8.023, 3.249, 15.827], [4.47, 0.942, 7.919], [1.808, 0.928, 12.632], [0.477, 1.61, 8.062], [4.698, 9.013, 7.468], [1.615, 8.083, 7.254], [6.202, 5.827, 17.664], [10.26, 5.858, 9.503], [4.222, 6.594, 6.748], [10.458, 4.294, 11.553], [8.012, 3.481, 10.912], [10.227, 4.294, 7.405], [6.672, 10.283, 8.782], [3.735, 8.907, 11.248], [8.315, 8.053, 17.03], [5.058, 1.201, 6.402], [10.361, 4.4, 15.216], [3.952, 9.093, 6.004], [10.029, 0.15, 9.89], [4.401, 7.62, 5.468], [2.312, 8.982, 6.045], [0.42, 6.954, 7.182], [1.974, 5.905, 10.774], [8.428, 6.353, 7.68], [4.25, 3.419, 9.953], [5.656, 6.439, 7.491], [0.561, 6.854, 13.378], [4.059, 3.789, 8.343], [2.835, 2.247, 12.673], [3.294, 2.572, 11.044], [7.179, 3.241, 9.566], [4.502, 2.638, 5.951], [7.608, 0.792, 7.883], [0.862, 3.185, 7.88], [8.03, 2.126, 8.754], [7.775, 7.309, 11.034], [10.463, 9.764, 12.138], [0.796, 4.915, 10.313], [9.959, 5.845, 7.921], [2.048, 3.235, 6.779], [9.012, 8.305, 10.587], [10.395, 0.1, 8.316], [6.884, 7.012, 9.721], [1.39, 3.783, 9.306], [3.802, 5.15, 6.147], [4.551, 9.814, 10.111], [4.218, 9.499, 12.693], [8.996, 0.065, 7.454], [2.017, 3.388, 13.468], [5.58, 4.371, 18.2], [0.916, 9.347, 8.055], [8.857, 4.449, 11.892], [5.711, 2.645, 10.02], [6.913, 7.993, 12.178], [6.688, 1.162, 6.567], [4.225, 7.353, 11.164], [2.917, 7.122, 7.663], [8.419, 5.958, 11.613], [3.629, 0.043, 19.178], [0.97, 9.431, 17.139], [9.349, 9.764, 18.836], [6.918, 0.332, 23.595], [0.542, 3.914, 17.318], [9.115, 8.551, 14.245], [8.848, 6.108, 21.955], [3.902, 0.324, 16.173], [6.6, 3.503, 19.048], [10.112, 4.068, 21.214], [4.885, 3.465, 17.0], [6.74, 7.098, 15.989], [10.146, 7.709, 17.776], [5.246, 5.884, 15.273], [2.553, 9.032, 18.346], [5.334, 7.322, 19.037], [0.34, 2.423, 20.219], [5.445, 5.908, 22.464], [9.243, 7.472, 19.79], [5.836, 2.302, 20.659], [3.548, 7.481, 17.606], [3.758, 9.5, 22.423], [7.434, 9.713, 17.999], [0.003, 6.024, 20.579], [7.784, 7.686, 21.249], [4.139, 2.48, 19.495], [10.441, 5.712, 18.33], [5.883, 8.467, 17.372], [6.83, 4.91, 23.438], [1.113, 9.323, 14.307], [0.55, 7.609, 21.719], [5.678, 9.951, 22.404], [3.717, 5.806, 16.545], [6.795, 8.59, 19.668], [7.592, 2.775, 21.505], [6.216, 6.309, 20.62], [9.756, 2.565, 18.474], [3.754, 7.999, 20.08], [2.17, 2.571, 21.34], [1.625, 3.626, 18.982], [2.922, 0.643, 21.167], [6.243, 7.979, 22.575], [8.533, 3.99, 13.382], [7.504, 9.34, 13.508], [4.231, 5.156, 18.835], [6.563, 0.364, 20.787], [4.804, 4.195, 21.441], [2.808, 6.75, 15.089], [3.691, 6.64, 22.967], [3.098, 4.148, 20.374], [2.181, 4.572, 16.218], [1.683, 5.352, 14.254], [8.726, 9.366, 21.866], [10.07, 0.9, 21.31], [3.328, 5.608, 12.931], [9.082, 2.495, 23.544], [4.435, 4.876, 10.606], [2.018, 5.734, 20.932], [4.638, 1.386, 21.991], [10.434, 0.671, 17.511], [8.577, 0.471, 16.755], [8.36, 1.024, 22.425], [1.123, 8.088, 19.293], [10.362, 9.383, 20.625], [8.484, 4.151, 22.64], [0.913, 2.087, 16.506], [1.094, 0.642, 19.304], [6.227, 0.901, 18.009], [2.641, 7.767, 21.722], [1.636, 9.698, 21.471], [4.425, 1.434, 17.761], [4.711, 10.444, 14.391], [6.553, 0.562, 14.102], [0.926, 7.806, 11.664], [4.349, 6.934, 13.941], [8.087, 5.863, 15.199], [5.803, 3.505, 14.849], [1.393, 0.057, 10.908], [8.428, 1.457, 15.126], [0.243, 7.204, 15.906], [0.599, 2.548, 14.685], [7.849, 2.484, 17.642], [5.912, 1.001, 11.625], [6.013, 8.578, 14.687]]}, "structure_after_r2SCAN": {"cell_angstrom": [10.5, 10.5, 29.0], "elements": "Si O O Si Si Si Si O O Si Si O Si O O O O O O Si O O Si O O O O Si O Si O Si O O O O O O Si O O O Si O Si O Si Si O Si O Si Si O O Si O O O O O O O Si O Si O O O O O O O O O O Hf O O O O O O Hf Hf O Hf Hf Hf Hf O Hf O O Hf Hf Hf O O O O O O Hf Hf O O O O O O O Hf O O Hf O O O O O Hf O Hf O O O O O O O Hf O Hf O Hf Hf O O O Hf O Hf Hf O Li Li O Na Li Li O Li Li Na O", "tags": "111001111100101010001101100110101000101010111000011100101001101101110101111211211211111112111211211121221121112122111221211122121221121121112211111111111111", "positions_angstrom": [[0.638, 0.238, 13.41], [4.239, 1.76, 13.419], [2.241, 9.044, 11.016], [3.596, 3.694, 6.796], [5.059, 10.08, 8.615], [8.984, 4.554, 15.002], [3.602, 5.995, 11.37], [7.99, 10.537, 11.712], [10.161, 1.252, 14.097], [0.26, 8.104, 14.514], [6.963, 6.134, 8.383], [6.933, 4.547, 8.673], [9.285, 9.895, 11.062], [4.485, 0.013, 5.405], [8.302, 3.416, 15.889], [4.47, 0.942, 7.919], [1.85, 1.052, 12.582], [0.477, 1.61, 8.062], [4.698, 9.013, 7.468], [1.615, 8.083, 7.254], [6.657, 6.042, 17.685], [10.322, 5.881, 9.488], [4.222, 6.594, 6.748], [10.506, 4.326, 11.543], [8.054, 3.526, 10.927], [10.227, 4.294, 7.405], [6.672, 10.283, 8.782], [3.789, 8.969, 11.29], [8.679, 8.253, 17.084], [5.058, 1.201, 6.402], [10.617, 4.551, 15.203], [3.952, 9.093, 6.004], [10.058, 0.183, 9.879], [4.401, 7.62, 5.468], [2.312, 8.982, 6.045], [0.42, 6.954, 7.182], [2.06, 5.888, 10.786], [8.428, 6.353, 7.68], [4.301, 3.465, 9.954], [5.656, 6.439, 7.491], [0.72, 6.984, 13.39], [4.059, 3.789, 8.343], [2.916, 2.333, 12.671], [3.343, 2.648, 11.034], [7.214, 3.257, 9.587], [4.502, 2.638, 5.951], [7.608, 0.792, 7.883], [0.862, 3.185, 7.88], [8.03, 2.126, 8.754], [7.822, 7.355, 11.033], [10.48, 9.882, 12.147], [0.854, 4.94, 10.316], [9.959, 5.845, 7.921], [2.048, 3.235, 6.779], [9.06, 8.355, 10.586], [10.395, 0.1, 8.316], [6.929, 7.031, 9.716], [1.39, 3.783, 9.306], [3.802, 5.15, 6.147], [4.547, 9.877, 10.111], [4.346, 9.53, 12.713], [8.996, 0.065, 7.454], [2.164, 3.524, 13.446], [5.99, 4.596, 18.181], [0.916, 9.347, 8.055], [8.92, 4.498, 11.905], [5.746, 2.666, 10.024], [6.993, 8.051, 12.196], [6.688, 1.162, 6.567], [4.27, 7.425, 11.067], [2.917, 7.122, 7.663], [8.474, 6.0, 11.591], [4.065, 0.251, 19.202], [1.345, 9.622, 17.131], [9.76, 9.969, 18.872], [7.365, 0.538, 23.603], [0.894, 4.089, 17.368], [9.202, 8.618, 14.278], [9.295, 6.314, 21.963], [4.222, 0.454, 16.261], [7.006, 3.733, 19.044], [10.559, 4.274, 21.222], [5.27, 3.667, 17.014], [7.095, 7.307, 16.042], [10.529, 7.917, 17.812], [5.546, 6.107, 15.336], [2.95, 9.283, 18.338], [5.746, 7.523, 19.066], [0.786, 2.627, 20.247], [5.893, 6.114, 22.473], [9.677, 7.674, 19.807], [6.281, 2.522, 20.668], [3.912, 7.72, 17.577], [4.206, 9.705, 22.431], [7.821, 9.92, 18.072], [0.448, 6.23, 20.6], [8.232, 7.892, 21.257], [4.562, 2.686, 19.515], [10.867, 5.915, 18.347], [6.263, 8.701, 17.412], [7.277, 5.115, 23.447], [1.179, 9.475, 14.286], [0.997, 7.815, 21.727], [6.125, 10.156, 22.413], [3.989, 6.043, 16.545], [7.203, 8.791, 19.708], [8.039, 2.98, 21.513], [6.642, 6.514, 20.625], [10.157, 2.762, 18.517], [4.165, 8.209, 20.066], [2.617, 2.777, 21.348], [2.057, 3.824, 18.966], [3.369, 0.849, 21.176], [6.691, 8.185, 22.583], [8.652, 4.103, 13.423], [7.617, 9.447, 13.494], [4.646, 5.382, 18.826], [7.011, 0.57, 20.796], [5.251, 4.401, 21.45], [3.068, 6.937, 15.064], [4.139, 6.846, 22.975], [3.542, 4.352, 20.39], [2.481, 4.76, 16.198], [1.908, 5.52, 14.293], [9.174, 9.571, 21.874], [10.518, 1.106, 21.318], [3.526, 5.73, 12.929], [9.53, 2.701, 23.552], [4.53, 4.932, 10.573], [2.466, 5.94, 20.94], [5.086, 1.592, 21.999], [10.806, 0.861, 17.54], [8.941, 0.665, 16.803], [8.807, 1.23, 22.434], [1.538, 8.304, 19.285], [10.808, 9.584, 20.649], [8.932, 4.357, 22.648], [1.218, 2.276, 16.475], [1.538, 0.856, 19.287], [6.62, 1.128, 18.052], [3.089, 7.973, 21.731], [2.084, 9.904, 21.479], [4.825, 1.65, 17.789], [4.862, 10.532, 14.433], [6.674, 0.682, 14.068], [0.986, 7.907, 11.719], [4.63, 7.078, 13.942], [8.361, 6.016, 15.204], [6.152, 3.811, 14.892], [1.452, 0.145, 10.919], [8.641, 1.617, 15.2], [0.489, 7.355, 15.907], [0.776, 2.698, 14.69], [8.206, 2.659, 17.694], [5.906, 1.042, 11.662], [6.188, 8.729, 14.713]]}, "run_times": ["melt and quench of 2 cells with the learned potential PET-MAD, 64 runs (156 atoms): 2,222 to 4,991 s each on 4 vCPUs (AMD EPYC, Intel Xeon).", "r²SCAN relaxation, 127 runs (156 atoms): 95 to 758 s each on 16 vCPUs (AMD EPYC, Intel Xeon).", "HSE06 single point, 4 runs (156 atoms): 324 to 595 s each on 16 vCPUs (AMD EPYC, Intel Xeon)."]}